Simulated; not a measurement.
{"formula": "Pb(OH)I", "space_group": "Pnma", "property": "Seebeck coefficient against doping and temperature", "of": {"carriers": "electrons"}, "method": {"name": "Boltzmann equation at a constant relaxation time, on r²SCAN's bands with spin–orbit coupling", "program": "The DFT code and BoltzTraP2 26.3.1", "known_error": "In our only tests with gaps over 1 eV in r²SCAN, on three oxides and TiCoSb, whose gaps reach 2.2 eV, it fell short of all 14 measured coefficients, typically by a third. Our checks add no k-points between the lines that a note describes, so a value can occasionally be off by several times what they show, above all where many bands cross near an edge, as in a supercell."}, "notes": ["Each mass is that of one parabolic band with as many electrons and the same conductivity or Seebeck coefficient.", "The values without an axis are for grains of all orientations side by side.", "While one sign of carrier conducts, the coefficient depends on how the relaxation time changes with energy, and not on its length. The second set of values has scattering in proportion to the density of states, which in doped crystals missed measurements by more, nearly always falling short, and sometimes had the wrong sign.", "The highest power factor is sought among the dopings of 10¹⁷ to 10²¹ per cm³ that give the coefficient the carriers' own sign, and leave the Fermi level within 0.5 eV of the gap.", "Doping only moves the Fermi level in the static crystal's bands, which is crude at 10²¹ per cm³. Phonon drag and polarons are left out, and whether the crystal can be so doped or so heated isn't calculated.", "The remaining notes are on the crystal's structure and ground state.", "The gap in r²SCAN is typically 20 to 30% too narrow, by our tests.", "With spin–orbit coupling a gap in r²SCAN is usually too narrow, so it needn't be nearer the real one than the gap without."], "structure": {"cell": {"a": 7.915, "b": 4.233, "c": 10.557}, "sites": [["Pb", "4c", 0.1803, 0.25, 0.0794], ["O", "4c", 0.3858, 0.25, 0.4656], ["H", "4c", 0.3146, 0.25, 0.3911], ["I", "4c", 0.4483, 0.25, 0.8189]], "relaxed_in": "r²SCAN", "starting_structure": "a measured one from the Crystallography Open Database"}, "values": {"net_doping_per_cm3": [1e+18, 1e+19, 1e+20, 1e+21], "seebeck_coefficient_microvolt_per_K": {"300 K": [-583, -386, -201, -65], "600 K": [-681, -483, -288, -111], "900 K": [-727, -529, -332, -142]}, "seebeck_coefficient_with_scattering_by_density_of_states_microvolt_per_K": {"300 K": [-515, -318, -135, -14], "600 K": [-611, -413, -219, -57], "900 K": [-669, -471, -275, -97]}, "seebeck_coefficient_by_axis_microvolt_per_K": {"a": {"300 K": [-573, -376, -194, -48], "600 K": [-673, -475, -281, -111], "900 K": [-729, -531, -334, -152]}, "b": {"300 K": [-594, -397, -212, -69], "600 K": [-687, -489, -293, -108], "900 K": [-727, -529, -331, -138]}, "c": {"300 K": [-578, -381, -194, -68], "600 K": [-678, -480, -285, -113], "900 K": [-726, -528, -331, -142]}}, "conductivity_over_relaxation_time_1e18_per_ohm_m_s": {"300 K": [0.037, 0.36, 3.5, 25], "600 K": [0.027, 0.27, 2.6, 20], "900 K": [0.021, 0.21, 2.0, 17]}, "conductivity_over_relaxation_time_by_axis_1e18_per_ohm_m_s": {"a": {"300 K": [0.019, 0.19, 1.7, 11], "600 K": [0.013, 0.13, 1.2, 9.0], "900 K": [0.0097, 0.097, 0.95, 7.7]}, "b": {"300 K": [0.044, 0.44, 4.3, 35], "600 K": [0.036, 0.35, 3.5, 28], "900 K": [0.027, 0.27, 2.7, 22]}, "c": {"300 K": [0.047, 0.46, 4.4, 29], "600 K": [0.033, 0.33, 3.2, 24], "900 K": [0.025, 0.25, 2.4, 20]}}, "fermi_level_above_the_conduction_band_bottom_eV": {"300 K": [-0.11, -0.05, 0.02, 0.14], "600 K": [-0.29, -0.17, -0.04, 0.11], "900 K": [-0.49, -0.31, -0.13, 0.08]}, "conductivity_mass_in_electron_masses": {"300 K": [0.77, 0.77, 0.81, 1.1], "600 K": [1.0, 1.0, 1.1, 1.4], "900 K": [1.4, 1.4, 1.4, 1.7]}, "seebeck_mass_in_electron_masses": {"300 K": [2.0, 2.0, 2.1, 2.2], "600 K": [2.1, 2.1, 2.1, 2.0], "900 K": [2.0, 2.0, 2.0, 1.9]}, "highest_power_factor_over_relaxation_time_1e10_W_per_m_K2_s": {"300 K": 16, "600 K": 30, "900 K": 36}, "doping_at_that_power_factor_per_cm3": {"300 K": 3e+20, "600 K": 4e+20, "900 K": 6e+20}, "seebeck_coefficient_at_that_power_factor_microvolt_per_K": {"300 K": -135, "600 K": -172, "900 K": -185}, "gap_of_these_bands_eV": 2.63}, "ground_state": {"method": "r²SCAN", "program": "dft", "energy_above_hull_meV_per_atom": 0, "magnetic_order": "none"}, "notes_on_the_results": {"notes": ["The bands have a gap of 2.63 eV, against a gap of 3.24 eV without spin–orbit coupling.", "Within 0.3 eV of their bottom, the conduction bands have minima at a point near k = (0.31, 0.29, 0) (4 valleys) and at a point near k = (0.31, 0, 0) (2 valleys, 0.06 eV higher). Here k is in the reciprocal axes of the conventional cell. Valleys with a barrier of under 15 meV between them count as one. Where two bands cross, the interpolation can make the crossing look like a valley.", "The sums count the calculated bands' states within 1.2 eV of the band edges, with BoltzTraP2's limit on the Fermi function's argument (fd._FD_XMAX) set to 60. For the second set, our script finds the mean squared velocity at each energy in bins of 0.005 meV, on up to eight randomly shifted k-meshes.", "BoltzTraP2 interpolated the bands from 598 k-points that symmetry leaves distinct, and misses further points near the edges by about 1 meV. The crystal's lattice planes lie up to 10.6 Å apart, so each k-point near a band edge was put on a line of 12 across the zone, at right angles to those planes. As a check, the sums were repeated with lines of half as many, and with a Fourier series that is smoother from one line to the next, each time with other random shifts. That changes the given tables of Seebeck coefficients and conductivities by 1% or less, with a coefficient's size taken as at least 86 μV/K and at most 500."]}, "run_times": {"this_property": ["r²SCAN+SOC single point with band energies, 3 runs (16 atoms, 36 k-points): from 12 s (bands at 30 k-points) to 52 s (bands at 180 k-points) on 16 vCPUs (AMD EPYC), summing to 1.8 min.", "r²SCAN+SOC single point with band energies, 2 runs (16 atoms, 36 k-points): 91 s (bands at 164 k-points) and 3.6 min (bands at 165 k-points) on 16 vCPUs (Intel Xeon).", "BoltzTraP2, band interpolation and Boltzmann transport, 3 runs (16 atoms, 12 bands): from 14 s (598 irreducible k-points) to 15 s (467 irreducible k-points) on 4 vCPUs (AMD EPYC), summing to 44 s.", "BoltzTraP2, band interpolation and search for valleys (16 atoms, 12 bands, 275 irreducible k-points): 4 s on 4 vCPUs (Intel Xeon).", "Together these used 1.9 vCPU-hours."]}}